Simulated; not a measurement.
{"formula": "Fe2Pd9Zn", "space_group": "P4/mmm", "property": "plasma frequency and Fermi velocity", "method": {"name": "r²SCAN", "program": "The DFT code and BoltzTraP2 26.3.1", "known_error": "In our tests on 28 metals, its plasma frequencies missed the measured ones by 13% in the median and were mostly too high, most of all in the magnets Fe and FeSn, at 1.7 and 2.6 times the measured."}, "notes": ["BoltzTraP2 interpolated the bands from 767 irreducible k-points. The sums over the Fermi surface are at 300 K, without spin–orbit coupling. The plasma frequency is Drude's, unscreened. All electrons are taken to have one mean free path λ, which isn't calculated. Correlations that make electrons heavier are left out.", "These are the figures of the magnetic order that is given, and can change much with that order.", "The remaining notes are on the crystal's structure and ground state.", "r²SCAN puts the magnetic metals Cr, Fe and Co too low in energy beside many of their compounds, so one that has been made can seem unstable, most of all where that element is among its competing phases.", "r²SCAN can give a metal moments that are too large, or that the real one lacks, and can choose the wrong order."], "structure": {"cell": {"a": 3.865, "c": 11.587}, "sites": [["Fe", "2g", 0, 0, 0.3302], ["Pd", "1c", 0.5, 0.5, 0], ["Pd", "2e", 0, 0.5, 0.5], ["Pd", "2h", 0.5, 0.5, 0.335], ["Pd", "4i", 0, 0.5, 0.1695], ["Zn", "1a", 0, 0, 0]], "relaxed_in": "r²SCAN", "starting_structure": "a calculated one from the Alexandria database"}, "values": {"plasma_frequency_eV": 4.5, "rms_fermi_velocity_1e5_m_per_s": 3.88, "resistivity_times_mean_free_path_1e-16_ohm_m2": 12.2, "lowest_plasma_frequency_eV": 4.28, "highest_plasma_frequency_eV": 4.61, "resistivity_times_mean_free_path_along_best_axis_1e-16_ohm_m2": 11.4, "resistivity_times_mean_free_path_along_worst_axis_1e-16_ohm_m2": 13.9, "spin_polarisation_of_current_percent": 41}, "ground_state": {"method": "r²SCAN", "program": "dft", "energy_above_hull_meV_per_atom": 23, "magnetic_order": "ferromagnetic"}, "notes_on_the_results": {"notes": ["The plasma frequency is 4.61 eV in the ab plane and 4.28 along c, with a root mean square of 4.50.", "The resistivity times λ is 11.4 × 10⁻¹⁶ Ω m² in the ab plane and 13.9 along c, with a harmonic mean of 12.2.", "The mean plasma frequency is 3.78 eV for the majority spin and 2.45 eV for the minority spin, which add in squares. In these sums the two spins have 0.19 and 0.55 states per eV and atom, with root-mean-square velocities of 6.37 and 2.46 × 10⁵ m/s. With one relaxation time, the current's spin polarisation is 41%, in favour of the majority spin."]}, "run_times": {"this_property": ["r²SCAN single point with band energies, 9 runs (12 atoms, 648 k-points, spin-polarised): from 21 s (bands at 126 k-points) to 84 s (bands at 320 k-points) on 16 vCPUs, summing to 5.8 min.", "BoltzTraP2, band interpolation and Boltzmann transport, 4 runs (12 atoms): from 20 s (23 bands, 126 irreducible k-points) to 31 s (23 bands, 767 irreducible k-points) on 4 vCPUs (Intel Xeon), summing to 97 s.", "Together these used 99 vCPU-minutes."]}}